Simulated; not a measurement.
{"step": "CH2C(O)CHC(O)CHO* + O* → CH2C(O)CHC(O)CO* + OH*", "face": "Cu(111)", "about": "Part of a network of reactions for the thermal atomic layer deposition of Cu on itself. The slab was cut from the crystal at rev-vdW-DF2's lattice (a = 3.608 Å), and is 6.2 Å thick, with its lowest 50% of atoms held. In rev-vdW-DF2's tests of this slab with Cl, CO and an adatom, a finer k-mesh than the energies' moved an energy of adsorption by up to 0.02 eV (1.4%), a wider cell (where the site was the same) by 0.03 eV (2.2%), and more held layers by 0.04 eV (3.0%), where the percentages are of those energies' mean size.", "method": "Plane-wave PAW DFT in our DFT code. rev-vdW-DF2 made the structures and vibrations, from starts that learned potentials proposed, and r²SCAN+rVV10, optB88-vdW and RPBE are single points on those structures. optB88-vdW is close kin to rev-vdW-DF2, so their agreement shows little, and RPBE has no dispersion, so it binds large fragments too weakly. A star marks what is adsorbed. Each fragment is alone in its cell on a clean face, where a film that grows is crowded and rough. Energies are electronic, with no zero-point energy unless they say so. The slab is Cu64, with its lowest 32 atoms held, in a cell of 0.90 nm² by 22.5 Å, with a dipole correction. Its k-mesh is 2×2 shifted for structures and 4×4 shifted for energies, which are extrapolated from a Gaussian smearing of 0.2 eV. Each energy had a search for lower electronic states. rev-vdW-DF2's also tested for a magnet, and the other methods have spin only where it found one. Wavenumbers are with the slab held still, so by the reduced mass the stretch of a bond to one of its atoms is too low, by up to about half where that atom is much the lighter. Reactants and products are each at their lowest found, and apart, from runs that aren't among those timed here. Atoms count as bonded within 1.22 times the sum of their covalent radii plus 0.1 Å, and hollows of different stacking aren't told apart.", "search": "The learned potential PET-MAD began 18 scans and 40 guesses with the bonds half made, and refined the lowest, which it also tried at 24 other places. Another learned potential climbed from 32 copies of the lowest tops. DFT tried 4 of the lowest paths, and a lower one may exist. Moves between sites and conformers are taken to be faster than the step. One calculator jumped between all these structures, which is the likely cause of any warning on its trajectory's energy.", "known_errors": ["Against 15 barriers of small molecules on Ru, Rh, Ir and NiAl, derived from measurements (three are those of functionals that match molecular beams, one of them RPBE), the mean absolute error was 0.41 eV (46% of the mean size) in rev-vdW-DF2, 0.50 (55%) in r²SCAN+rVV10, 0.35 (39%) in optB88-vdW and 0.16 (18%) in RPBE. On average rev-vdW-DF2 put the 7 from the gas 0.56 eV (77%) too low, the 5 splittings on the surface 0.29 eV (31%) too low and the 3 recombinations 0.28 eV (22%) too high. In rev-vdW-DF2, 29 differences between them of over 0.2 eV (0.87 on average) were 58% off, and 86% had the right sign. So rev-vdW-DF2 missed our pass mark (0.2 eV and 25%, with differences under 50% off and 85% right in sign). RPBE met it. Trends between faces are barely tested. No measured case had a halogen, a precursor or a large ligand, or was on Mo or a silicide.", "A random 162 steps were searched again on PET-MAD alone, about three times as hard and from another seed. In rev-vdW-DF2 its top was over 0.1 eV lower (about 14% of a typical barrier) in 24, and that much higher in 11. Only 10 of the lower ones were converged saddles that lead to the products, and those were at most 0.5 eV lower.", "As a test of the program alone, VASP made r²SCAN+rVV10 single points on the same structures for 1099 steps of smaller fragments without spin. Its barriers differed from our DFT code's by a mean 0.004 eV (0.6% of their mean size), and by at most 0.03."], "outcome": "The top is a saddle that was converged on DFT's forces, with a negative curvature along its mode. DFT relaxations from its two sides gave the structures before and after it. Those could stop at 0.05 eV/Å, so either may be a shelf and no true minimum.", "top_above_the_reactants_eV": {"rev-vdW-DF2": 0.88, "r²SCAN+rVV10": 1.24, "optB88-vdW": 0.87, "RPBE": 0.53, "range": "0.71 eV, 81% of their mean size (0.37 eV without RPBE)"}, "reaction_energy_eV": {"rev-vdW-DF2": -0.05, "r²SCAN+rVV10": 0.17, "optB88-vdW": -0.06, "RPBE": -0.3, "range": "0.47 eV, 324% of their mean size (0.23 eV without RPBE)", "signs": "differ"}, "rates": {"about": "By transition-state theory, at kT/h over the highest in free energy of the top and the two sides, with no tunnelling, diffusion or count of equivalent paths. Where two fragments meet, a constant is per site, and is to be multiplied by both coverages. The adsorbate's atoms vibrate harmonically on a rigid slab, with imaginary modes and those under 50 cm⁻¹ raised to that, which understates the entropy of what is loosely bound.", "°C": [200, 300, 400], "forward": {"rev-vdW-DF2_zero_point_change_to_the_top_eV": -0.16, "rev-vdW-DF2_prefactor_over_the_top_at_300_°C_per_s": "2.1e+13", "log10_rate_constant_per_s": {"rev-vdW-DF2": [5.6, 7.0, 8.1], "r²SCAN+rVV10": [1.8, 3.9, 5.4], "optB88-vdW": [5.7, 7.1, 8.1], "RPBE": [9.3, 10.1, 10.7], "range": [7.5, 6.2, 5.3], "range_without_RPBE": [3.9, 3.2, 2.7]}}, "backward": {"rev-vdW-DF2_zero_point_change_to_the_top_eV": -0.13, "rev-vdW-DF2_prefactor_over_the_top_at_300_°C_per_s": "4.8e+12", "log10_rate_constant_per_s": {"rev-vdW-DF2": [4.2, 5.7, 6.7], "r²SCAN+rVV10": [2.7, 4.4, 5.7], "optB88-vdW": [4.1, 5.6, 6.7], "RPBE": [5.2, 6.5, 7.5], "range": [2.5, 2.1, 1.8], "range_without_RPBE": [1.5, 1.3, 1.0]}}}, "in_rev-vdW-DF2": {"apart": {"CH2C(O)CHC(O)CHO*": "C to 1 Cu (×3); O to 2 Cu; O to 1 Cu (×2)", "O*": "O to 3 Cu", "CH2C(O)CHC(O)CO*": "C to 1 Cu (×3); O to 1 Cu (×2)", "OH*": "O to 3 Cu"}, "along_the_path": {"before": {"eV_against_the_top_on_the_structures_mesh": -0.75, "parting_C10–H11_Å": 1.11, "forming_H11–O13_Å": 2.68, "bonded": "C to 1 Cu (×3); O to 2 Cu; O to 1 Cu; O to 3 Cu"}, "top": {"eV_against_the_top_on_the_structures_mesh": 0.0, "parting_C10–H11_Å": 1.4, "forming_H11–O13_Å": 1.2, "bonded": "C to 1 Cu (×3); O to 2 Cu; O to 1 Cu; O to 3 Cu"}, "after": {"eV_against_the_top_on_the_structures_mesh": -0.23, "parting_C10–H11_Å": 2.57, "forming_H11–O13_Å": 0.97, "bonded": "C to 1 Cu (×3); O to 2 Cu; O to 1 Cu; O to 3 Cu"}}, "at_the_top": {"bonds_to_the_slab_Å": {"C1–Cu(s)": [2.15], "C4–Cu(s)": [2.19], "O5–Cu(s)": [2.07, 2.23], "C6–Cu(s)": [2.23], "O9–Cu(s)": [2.09], "O13–Cu(s)": [1.96, 1.97, 1.99]}, "own_bonds_Å": {"C1–C4": 1.42, "C4–O5": 1.33, "C4–C6": 1.47, "C6–C8": 1.43, "C8–O9": 1.27, "C8–C10": 1.52, "C10–H11": 1.4, "C10–O12": 1.19, "H11–O13": 1.2}, "bader_charge_e": -1.71, "bader_charges_e": {"C1": -0.18, "C4": 0.6, "O5": -1.09, "C6": -0.15, "C8": 0.79, "O9": -1.1, "C10": 0.88, "O12": -1.02, "O13": -1.02}, "work_function_eV": {"clean": 5.02, "with_it": 5.25}, "d_band_centre_of_the_bonded_atoms_when_clean_eV": -2.44, "largest_move_of_a_slab_atom_Å": 0.16, "wavenumbers_cm-1": "1126i 48 80 111 134 158 187 217 248 269 272 289 299 359 386 422 515 523 547 610 722 731 781 841 864 887 986 1034 1081 1226 1256 1273 1354 1408 1432 1785 3002 3037 3112", "structure_Å": "C1 0.00 0.00 2.03; H2 -0.79 -0.62 2.45; H3 -0.06 1.07 2.24; C4 1.32 -0.52 1.97; O5 2.34 0.30 1.73; C6 1.67 -1.94 2.18; H7 2.67 -2.08 2.59; C8 0.69 -2.91 2.55; O9 -0.51 -2.98 2.14; C10 1.19 -4.14 3.30; H11 1.66 -5.00 2.30; O12 1.10 -4.45 4.45; O13 1.86 -5.56 1.26; Cu(s) 0.42 -0.49 -0.02; Cu(s) 3.22 -0.45 0.01; Cu(s) 1.89 1.74 0.08; Cu(s) 1.89 -2.64 0.08; Cu(s) -0.79 -2.74 0.09; Cu(s) 1.85 -7.17 0.08; Cu(s) 0.53 -4.89 -0.04; Cu(s) 3.21 -4.85 0.04"}}, "run_times": ["a search for a fragment's poses with the learned potential PET-MAD (76 atoms): 594 s on 16 vCPUs (AMD EPYC).", "a search for a step's saddles with the learned potential PET-MAD (77 atoms): 1,241 s on 16 vCPUs (Intel Xeon).", "rev-vdW-DF2 search for a saddle and its ends in our DFT code, with the learned potential PET-MAD choosing the steps, 2 runs (77 atoms): 606 to 1,627 s each on 16 vCPUs (AMD EPYC, Intel Xeon).", "rev-vdW-DF2 relaxation of a slab in our DFT code (64 atoms): 33 s on 16 vCPUs (AMD EPYC).", "rev-vdW-DF2 single point on a slab in our DFT code, with a search for lower electronic states, 3 runs (64 to 77 atoms): 61 to 370 s each on 16 vCPUs (AMD EPYC, Intel Xeon).", "r²SCAN+rVV10 single point on a slab in our DFT code, with a search for lower electronic states, 2 runs (64 to 77 atoms): 156 to 277 s each on 16 vCPUs (AMD EPYC, Intel Xeon).", "optB88-vdW single point on a slab in our DFT code, with a search for lower electronic states, 2 runs (64 to 77 atoms): 51 to 198 s each on 16 vCPUs (AMD EPYC, Intel Xeon).", "RPBE single point on a slab in our DFT code, with a search for lower electronic states, 2 runs (64 to 77 atoms): 42 to 111 s each on 16 vCPUs (AMD EPYC, Intel Xeon).", "searches for saddles and their ends with a learned potential, and not DFT (77 atoms): 21 s on one shared H100.", "rev-vdW-DF2 force constants of an adsorbate by finite differences in our DFT code, 3 runs (77 atoms): 280 to 484 s each on 16 vCPUs (AMD EPYC)."]}